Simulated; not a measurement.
{"formula": "Zn3CrN4", "space_group": "Pmn2_1", "property": "electric field gradients and quadrupole couplings", "method": {"name": "r²SCAN", "program": "dft", "known_error": "In our tests on 74 crystals, 83 quadrupole couplings of various elements lay typically 10% from the measured ones, and within 25% four times in five, though small ones can be far off."}, "notes": ["The gradients are for atoms at rest. Vzz is the tensor's principal value of largest size. A coupling is the size of eQVzz/h, for the isotope's tabulated quadrupole moment Q (Stone, IAEA, INDC(NDS)-0833, 2021). A site's number counts its element's sites in the structure's order.", "The remaining notes are on the crystal's structure and ground state.", "The gap in r²SCAN is typically 20 to 30% too narrow, by our tests."], "caution": "Some of these results are doubtful; see the notes after them.", "structure": {"cell": {"a": 6.318, "b": 5.481, "c": 5.21}, "sites": [["Zn", "2a", 0, 0.1594, 0], ["Zn", "4b", 0.248, 0.3296, 0.4973], ["Cr", "2a", 0, 0.8273, 0.5013], ["N", "2a", 0, 0.1265, 0.6131], ["N", "2a", 0, 0.8252, 0.1707], ["N", "4b", 0.2284, 0.6779, 0.6124]], "relaxed_in": "r²SCAN", "starting_structure": "a calculated one from the Alexandria database"}, "values": {"sites": {"Zn1": {"Vzz_1e21_V_per_m2": 2.48, "asymmetry": 0.62, "isotope": "67Zn", "quadrupole_coupling_size_MHz": 7.32, "highest_NQR_line_MHz": 2.06}, "Zn2": {"Vzz_1e21_V_per_m2": 2.02, "asymmetry": 0.34, "isotope": "67Zn", "quadrupole_coupling_size_MHz": 5.96, "highest_NQR_line_MHz": 1.75}, "Cr": {"Vzz_1e21_V_per_m2": 0.61, "asymmetry": 0.83, "isotope": "53Cr", "quadrupole_coupling_size_MHz": 2.22, "highest_NQR_line_MHz": 1.23}, "N1": {"Vzz_1e21_V_per_m2": -0.23, "asymmetry": 0.38, "Vzz_axis": "at 27° to its shortest bond (to Cr)", "isotope": "14N", "quadrupole_coupling_size_MHz": 0.111, "highest_NQR_line_MHz": 0.094}, "N2": {"Vzz_1e21_V_per_m2": -0.25, "asymmetry": 0.97, "isotope": "14N", "quadrupole_coupling_size_MHz": 0.126, "highest_NQR_line_MHz": 0.125}, "N3": {"Vzz_1e21_V_per_m2": 0.3, "asymmetry": 0.2, "Vzz_axis": "at 69° to its shortest bond (to Cr)", "isotope": "14N", "quadrupole_coupling_size_MHz": 0.149, "highest_NQR_line_MHz": 0.119}}}, "ground_state": {"method": "r²SCAN", "program": "dft", "energy_above_hull_meV_per_atom": 0, "magnetic_order": "none"}, "notes_on_the_results": {"notes": ["By Löwdin's projections, N1's p orbital along the axis of Vzz holds 1.46 electrons, and the two across it 1.50 each on average; N2's p orbital along the axis of Vzz holds 1.43 electrons, and the two across it 1.51 each on average; N3's p orbital along the axis of Vzz holds 1.51 electrons, and the two across it 1.49 each on average. These counts move charge from anions to cations, so they compare only between sites with like neighbours, and to about 0.03 electron. In our tests an imbalance of under 0.2 electron followed the gradient poorly.", "Where the asymmetry is near 1, Vzz's sign and axis say little."]}, "run_times": {"this_property": ["r²SCAN single point with electric field gradients (16 atoms, 200 k-points): 29 s on 4 vCPUs (AMD EPYC).", "r²SCAN single point (16 atoms, 200 k-points): 33 s on 4 vCPUs (AMD EPYC).", "Together these used 4.1 vCPU-minutes."]}}